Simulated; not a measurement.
{"formula": "Mn2Ga", "space_group": "I4/mmm", "property": "orbital make-up of the electronic states", "method": {"name": "r²SCAN, with Löwdin's projections of the states", "program": "our DFT code", "known_error": "In our tests on 61 crystals, our DFT code and VASP agreed within 0.05 eV on a centre and 1 point on a share nine times in ten, but another choice of orbitals often changes a share by 10 to 60% of itself, and typically moves a centre by 0.1 eV, or by 0.3 for an early metal's d and 0.7 for a metal's p."}, "notes": ["Our DFT code projects the states on free atoms' orbitals, made orthogonal by Löwdin's method, and our own script averages over energy, so counts and shares are approximate.", "A shell's centre is the mean energy of the middle 80% of its filled states, over all its element's atoms, and its marks are the means around their 10% and 90% points. Its count includes its share of the bonds, so a formally empty shell has one too.", "Energies are from the Fermi level, and states are counted down to −12 eV, or −17 for Ga 4s and Ga 4p. A shell may have gaps between its marks, so its centre is a mean and needn't be a level. Weight in a distant band can pull a mark far out, and the centre too.", "Densities of states are of both spins, and are converged to about 5%, except beside narrow peaks and in dips. Those at the Fermi level are averaged over about 0.1 eV, so beside a steep edge they take in its tail.", "The rest of the states lies in shells that aren't named, such as most elements' outer s, or in no orbital, as between the atoms. Most metals' empty p shells aren't projected on, so their neighbours' counts and shares take in part of that weight.", "The remaining notes are on the crystal's structure and ground state.", "r²SCAN can give a metal moments that are too large, or that the real one lacks, and can choose the wrong order.", "r²SCAN's large moments on Mn made several metals' volumes over 5% too large in our tests."], "caution": "The crystal's structure or ground state is in some doubt; see the notes after the results.", "structure": {"cell": {"a": 2.868, "c": 10.588}, "sites": [["Mn", "4e", 0, 0, 0.3333], ["Ga", "2a", 0, 0, 0]], "relaxed_in": "r²SCAN", "starting_structure": "a calculated one from the Alexandria database"}, "values": {"filled_shells": {"Mn 3d": {"electrons_per_atom": 5.6, "centre_eV": -3.19, "lower_mark_eV": -4.5, "upper_mark_eV": -1.1}, "Ga 4s": {"electrons_per_atom": 1.2, "centre_eV": -7.19, "lower_mark_eV": -10.2, "upper_mark_eV": -2.7}, "Ga 4p": {"electrons_per_atom": 2.7, "centre_eV": -3.82, "lower_mark_eV": -8.1, "upper_mark_eV": -0.9}}, "states_at_the_fermi_level_per_eV_per_atom": 0.82, "mean_states_per_eV_per_atom_in_ranges_from_the_fermi_level": {"−1.5 to 0 eV": 0.5, "−0.3 to 0 eV": 0.62, "0 to 0.3 eV": 0.8, "0 to 1.5 eV": 0.7}, "shares_at_the_fermi_level_percent": {"Mn 3d": 78, "Ga 4p": 10, "Ga 4s": 1, "the rest": 10}, "states_at_the_fermi_level_per_eV_per_atom_of_its_element": {"Mn 3d": 0.96, "Ga 4s": 0.036, "Ga 4p": 0.25}}, "ground_state": {"method": "r²SCAN", "program": "our DFT code", "energy_above_hull_meV_per_atom": 51, "magnetic_order": "antiferromagnetic"}, "notes_on_the_results": {"notes": ["Within 1.5 eV of the Fermi level the density of states, per eV and atom and averaged over about 0.1 eV, is highest (1.15) at +1.05 eV. It stays above half of that from +0.83 to +1.33 eV. Within 1.5 eV of the Fermi level it is lowest (0.22) at −0.85 eV.", "The remaining notes are on the crystal's structure and ground state.", "Another structure of this formula, one built by analogy with a form of Ni₂Ga, in space group P3m1, lies 34 meV per atom below the crystal."]}, "run_times": {"this_property": ["Our DFT code, r²SCAN single point with density of states (3 atoms, 13×13×13 k-mesh, 24×24×24 k-mesh for the density of states, spin-polarised): 30 s on 16 vCPUs (AMD EPYC)."]}}